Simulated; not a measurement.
{"formula": "LaPt6Ge3Si", "space_group": "P-6m2", "property": "orbital make-up of the electronic states", "method": {"name": "r²SCAN, with Löwdin's projections of the states", "program": "our DFT code", "known_error": "In our tests on 61 crystals, our DFT code and VASP agreed within 0.05 eV on a centre and 1 point on a share nine times in ten, but another choice of orbitals often changes a share by 10 to 60% of itself, and typically moves a centre by 0.1 eV, or by 0.3 for an early metal's d and 0.7 for a metal's p."}, "notes": ["Our DFT code projects the states on free atoms' orbitals, made orthogonal by Löwdin's method, and our own script averages over energy, so counts and shares are approximate.", "A shell's centre is the mean energy of the middle 80% of its filled states, over all its element's atoms, and its marks are the means around their 10% and 90% points. Its count includes its share of the bonds, so a formally empty shell has one too.", "Energies are from the Fermi level, and states are counted down to −12 eV, or −17 for La 5d, Ge 4s, Ge 4p and Si 3p. A shell may have gaps between its marks, so its centre is a mean and needn't be a level. Weight in a distant band can pull a mark far out, and the centre too.", "Densities of states are of both spins, and are converged to about 5%, except beside narrow peaks and in dips. Those at the Fermi level are averaged over about 0.1 eV, so beside a steep edge they take in its tail.", "The rest of the states lies in shells that aren't named, such as most elements' outer s, or in no orbital, as between the atoms. Most metals' empty p shells aren't projected on, so their neighbours' counts and shares take in part of that weight.", "The d shell of La is wide enough to take in part of the neighbours' states, so its weight in the filled states and at the Fermi level can be too high.", "The f shell of La is empty in the free atom, so its count is mixed in from other states, and its weight in the filled states and at the Fermi level depends much on the projection.", "These states are calculated without spin–orbit coupling, which would split Pt 5d."], "values": {"filled_shells": {"La 5d": {"electrons_per_atom": 2.3, "centre_eV": -3.58, "lower_mark_eV": -8.9, "upper_mark_eV": -0.6}, "La 4f": {"electrons_per_atom": 0.2, "centre_eV": -2.74, "lower_mark_eV": -6.1, "upper_mark_eV": -0.5}, "Pt 5d": {"electrons_per_atom": 9.0, "centre_eV": -4.18, "lower_mark_eV": -6.5, "upper_mark_eV": -2.1}, "Ge 4s": {"electrons_per_atom": 1.4, "centre_eV": -9.82, "lower_mark_eV": -12.0, "upper_mark_eV": -3.4}, "Ge 4p": {"electrons_per_atom": 2.7, "centre_eV": -4.76, "lower_mark_eV": -7.9, "upper_mark_eV": -1.2}, "Si 3p": {"electrons_per_atom": 2.9, "centre_eV": -5.43, "lower_mark_eV": -7.9, "upper_mark_eV": -1.0}}, "states_at_the_fermi_level_per_eV_per_atom": 0.24, "mean_states_per_eV_per_atom_in_ranges_from_the_fermi_level": {"−1.5 to 0 eV": 0.36, "−0.3 to 0 eV": 0.28, "0 to 0.3 eV": 0.48, "0 to 1.5 eV": 0.4}, "shares_at_the_fermi_level_percent": {"Pt 5d": 44, "Ge 4p": 18, "La 5d": 11, "Si 3p": 9, "Ge 4s": 4, "La 4f": 1, "the rest": 12}, "states_at_the_fermi_level_per_eV_per_atom_of_its_element": {"La 5d": 0.29, "La 4f": 0.037, "Pt 5d": 0.2, "Ge 4s": 0.04, "Ge 4p": 0.15, "Si 3p": 0.25}}, "structure": {"cell": {"a": 7.239, "c": 4.036}, "sites": [["La", "1a", 0, 0, 0], ["Pt", "3j", 0.5308, 0.4692, 0], ["Pt", "3k", 0.1999, 0.8001, 0.5], ["Ge", "3k", 0.8066, 0.1934, 0.5], ["Si", "1c", "1/3", "2/3", 0]], "relaxed_in": "r²SCAN", "starting_structure": "a calculated one from the Open Quantum Materials Database"}, "ground_state": {"method": "r²SCAN", "program": "our DFT code", "energy_above_hull_meV_per_atom": 67, "magnetic_order": "none"}, "notes_on_the_results": {"notes": ["Within 1.5 eV of the Fermi level the density of states, per eV and atom and averaged over about 0.1 eV, is highest (0.58) at +0.20 eV. It stays above half of that from +0.03 to +0.83 eV. Within 1.5 eV of the Fermi level it is lowest (0.21) at −0.05 eV."]}, "run_times": {"this_property": ["Our DFT code, r²SCAN single point with density of states (11 atoms, 324 k-points, 1,936-point k-mesh for the density of states): 52 s on 16 vCPUs (Intel Xeon)."]}}